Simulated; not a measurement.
{"material": "amorphous SiO₂/largely crystalline HfO₂ with an oxide layer of 75% Nd and 25% Dy", "family": "dipole layers between amorphous silica and largely crystalline hafnia", "design": {"dopant": "Dy", "codopant": "Nd", "share": 75}, "added_cations_1e14_per_cm2": {"Dy": 1.81, "Nd": 5.44}, "method": "Learned potentials made this structure. NEP89 quenched the two films, and PET-MAD relaxed them, and then, with every mass set to 25 u, melted the middle of the stack at 5000 K, held it at 3200 K for 4.5 ps, cooled it to 1400 K in 9 ps and then to 100 K, and relaxed it. r²SCAN in our DFT code at 500 eV (PAW, Γ point, dipole correction) then relaxed it for up to 12 steps, towards 0.12 eV/Å. Atoms tagged 0 stayed where the potentials put them, and those tagged 2 moved as one body. The undoped stacks' and crystalline oxides' values were calculated beforehand in our DFT code, with the same PAW files. A threshold shift is the vacuum step of a blank, which is the same stack with a layer of HfO₂, less this stack's. The learned potential is poor for open 4f shells, so it melted Y in place of Dy, and only the DFT relaxation tells the two apart. There Dy is trivalent, with its 4f electrons held in the core, so their levels are left out of the gap. The learned potential is poor for open 4f shells, so it melted La in place of Nd, and only the DFT relaxation tells the two apart. There Nd is trivalent, with its 4f electrons held in the core, so their levels are left out of the gap.", "check_against_measurements": "This method missed its check: for six elements, differences between mean shifts were 0.32 V off, where 0.25 was allowed and predicting no change gives 0.44. That supports a large change's direction, and not its size. The other quantities are unchecked. Measured with Dy alone, in other stacks: about −0.25 V from a 1 nm cap, of which an unknown share reached the interface (Van Elshocht et al., Journal of Vacuum Science and Technology B 27, 209, 2009). No measured shift was compared for Nd.", "limits": "There is no silicon channel, gate metal or fixed charge, and the layer was put at the interface by hand. The potentials have no explicit long-range electrostatics. PET-MAD's energies favour large dipoles more than r²SCAN's do, so it probably exaggerates differences between layers. The slab's free faces can set its gap. The melt's height is fixed by an assumed volume for each oxide, which the added thickness mostly repeats.", "note": "This is one small glass. Its step scatters from glass to glass by 0.6 to 1.2 V, depending on the layer, so only the mean of many is a prediction. A state's shares are as our DFT code divides it among the atoms, and another division would give other shares.", "caution": "Some of these results are doubtful; see the notes after them.", "zero_of_the_shifts": "The blank only adds HfO₂ to HfO₂, which should shift nothing, yet its vacuum step lies 0.26 ± 0.05 V from that of the stack with no layer, for an unknown cause. So the zero of these shifts is unsure by about that much, and those from the blank were mostly more negative than the measured ones.", "threshold_shift_of_all_cells_V": {"mean": -0.584, "standard_error": 0.072, "cells": 128, "mean_from_the_stack_with_no_layer": -0.319}, "r2SCAN": {"vacuum_step_hafnia_less_silica_eV": -1.148, "slab_gap_eV": 4.438, "highest_filled_state_shares": {"O": 0.96, "Si": 0.0, "Hf": 0.04, "Nd": 0.0, "Dy": 0.0}, "lowest_empty_state_shares": {"O": 0.5, "Si": 0.01, "Hf": 0.44, "Nd": 0.05, "Dy": 0.01}, "threshold_shift_V": -0.554, "largest_force_left_eV_per_angstrom": 0.112, "dopants": {"Dy": {"effective_coordination_number": 4.92, "oxygen_bond_angstrom": 2.284, "share_of_its_oxygens_on_Si": 0.4, "share_of_its_oxygens_on_Hf": 0.7}, "Nd": {"effective_coordination_number": 5.1, "oxygen_bond_angstrom": 2.343, "share_of_its_oxygens_on_Si": 0.41, "share_of_its_oxygens_on_Hf": 0.66}}, "Si_O_Si_bridges": 41, "oxygens_on_one_Si": 14, "O_O_bonds": 0}, "structure_from_the_learned_potentials": {"cell_angstrom": [10.5, 10.5, 29.0], "elements": "O O O O O Si Si Si Si O Si Si O O O O O O O O Si Si O O Si Si O O O O Si O O Si Si O O Si O O Si Si Si Si O Si O O O O O O Si Si O O O Si O O O O O Si O O O O O Si O O Hf O Hf Hf Hf Hf O O O O O O O O O O O Hf O O O O O O O O O O O O O O Hf Hf Hf O O O O O Hf Hf Hf O O O O O Hf Hf Hf Hf Hf Hf O Hf O Hf Hf O O O O O Hf Hf O O Hf O O O O Nd O O O O O Nd Nd O O Dy Dy O O Nd O O Nd Nd", "tags": "01101001111001001110010101100011110000111111101110000111000000000011100122111121112121122122212112121221121221212121121212212222112211112122211211111111111111111111", "positions_angstrom": [[1.5, 6.109, 8.426], [9.764, 1.164, 18.845], [9.327, 1.349, 12.137], [9.453, 1.032, 5.099], [9.901, 4.083, 13.43], [4.208, 8.184, 6.104], [9.647, 2.476, 5.894], [9.367, 5.573, 13.65], [0.628, 6.924, 11.473], [3.71, 9.381, 10.514], [8.239, 4.513, 9.24], [3.072, 6.487, 8.292], [7.533, 4.379, 7.795], [7.743, 5.69, 13.6], [8.498, 3.562, 5.48], [2.8, 2.696, 7.418], [2.27, 1.45, 9.728], [1.66, 5.714, 11.57], [3.681, 8.59, 13.131], [9.347, 2.106, 7.457], [7.524, 4.675, 6.209], [2.767, 1.258, 13.08], [7.769, 8.031, 7.538], [2.383, 2.558, 12.198], [6.704, 9.218, 7.567], [10.472, 6.415, 8.645], [9.728, 5.007, 8.819], [3.265, 4.152, 5.334], [8.193, 6.123, 5.824], [9.105, 8.671, 5.298], [1.904, 2.734, 10.645], [4.375, 1.01, 13.29], [9.255, 0.695, 9.627], [5.829, 1.024, 12.416], [9.963, 10.041, 5.61], [0.976, 9.902, 5.091], [5.645, 8.907, 6.382], [2.952, 1.328, 8.282], [6.501, 2.423, 12.64], [0.306, 2.829, 10.551], [3.135, 5.349, 10.929], [2.832, 9.124, 11.882], [9.412, 2.004, 10.655], [7.26, 1.937, 16.306], [2.53, 4.748, 15.476], [2.338, 2.895, 5.861], [8.304, 3.101, 10.132], [3.555, 6.504, 9.843], [4.29, 5.145, 11.981], [3.351, 7.867, 7.457], [0.69, 3.065, 5.729], [9.98, 10.101, 7.232], [4.397, 5.188, 5.972], [4.885, 10.229, 9.744], [5.916, 9.205, 9.017], [2.755, 3.983, 10.098], [5.934, 4.643, 5.769], [2.359, 10.478, 5.706], [3.961, 5.355, 7.54], [3.424, 9.337, 5.284], [2.252, 0.192, 7.338], [2.692, 1.472, 5.111], [4.458, 0.77, 8.546], [8.807, 7.499, 6.431], [10.143, 7.243, 7.294], [4.354, 6.725, 5.357], [10.308, 7.184, 10.083], [7.434, 5.493, 10.189], [6.697, 10.251, 12.937], [9.003, 0.622, 8.014], [7.481, 0.161, 7.584], [1.433, 8.3, 11.682], [4.08, 5.082, 23.48], [5.23, 3.331, 23.905], [7.246, 8.427, 19.596], [0.259, 3.021, 18.509], [0.668, 5.237, 16.369], [8.678, 9.826, 16.046], [10.48, 3.341, 23.909], [9.866, 4.991, 17.974], [2.161, 8.84, 18.317], [6.747, 3.23, 20.281], [2.788, 3.339, 23.856], [9.947, 10.259, 14.36], [5.551, 5.083, 22.091], [1.471, 3.301, 20.217], [1.868, 7.01, 16.318], [5.55, 8.584, 22.089], [10.477, 10.34, 23.904], [5.621, 3.474, 18.598], [8.035, 10.338, 23.855], [8.077, 8.588, 21.897], [5.552, 1.586, 22.086], [5.174, 6.843, 15.694], [2.786, 10.336, 23.852], [7.819, 8.589, 14.777], [4.701, 4.309, 16.997], [2.83, 1.591, 21.897], [8.749, 1.412, 15.914], [2.828, 8.59, 21.892], [7.124, 2.019, 17.984], [5.228, 10.335, 23.902], [5.225, 6.833, 23.904], [9.259, 3.465, 19.872], [3.674, 6.002, 16.657], [1.416, 10.341, 22.379], [3.001, 1.508, 19.744], [8.079, 5.087, 21.9], [10.476, 6.837, 23.905], [5.357, 8.454, 18.835], [8.034, 6.841, 23.855], [4.56, 1.732, 18.072], [6.669, 3.335, 22.379], [8.134, 1.729, 19.824], [1.419, 3.341, 22.381], [8.968, 7.353, 19.26], [6.777, 6.643, 20.334], [8.08, 1.59, 21.898], [10.349, 9.266, 16.923], [8.038, 3.338, 23.856], [3.413, 8.342, 19.702], [4.078, 8.584, 23.478], [9.329, 8.588, 23.483], [8.402, 5.366, 19.62], [6.665, 6.834, 22.38], [9.332, 5.087, 23.484], [2.784, 6.84, 23.848], [4.084, 1.584, 23.48], [4.024, 3.525, 19.81], [2.65, 5.072, 19.772], [6.667, 10.336, 22.379], [0.3, 8.59, 22.093], [7.088, 10.409, 20.191], [1.788, 6.898, 20.288], [1.603, 10.49, 20.343], [9.686, 6.0, 15.213], [9.332, 1.59, 23.484], [5.39, 10.322, 17.872], [0.302, 1.593, 22.093], [2.829, 5.085, 21.895], [1.414, 6.839, 22.376], [1.916, 4.551, 17.98], [0.429, 3.172, 16.271], [0.3, 5.089, 22.091], [9.985, 6.776, 12.647], [5.43, 9.018, 14.575], [7.472, 9.395, 17.723], [6.348, 0.604, 16.004], [2.122, 0.037, 12.274], [1.996, 1.396, 14.501], [5.534, 0.717, 10.848], [0.064, 9.251, 19.238], [6.457, 4.554, 11.979], [6.98, 3.364, 15.682], [4.121, 10.335, 19.635], [10.218, 2.089, 14.295], [1.891, 9.115, 16.214], [3.779, 6.422, 18.716], [4.091, 9.717, 16.49], [7.219, 5.646, 15.986], [7.042, 4.984, 18.244], [1.856, 1.689, 18.112], [2.998, 2.668, 16.299], [8.913, 9.494, 12.65]]}, "structure_after_r2SCAN": {"cell_angstrom": [10.5, 10.5, 29.0], "elements": "O O O O O Si Si Si Si O Si Si O O O O O O O O Si Si O O Si Si O O O O Si O O Si Si O O Si O O Si Si Si Si O Si O O O O O O Si Si O O O Si O O O O O Si O O O O O Si O O Hf O Hf Hf Hf Hf O O O O O O O O O O O Hf O O O O O O O O O O O O O O Hf Hf Hf O O O O O Hf Hf Hf O O O O O Hf Hf Hf Hf Hf Hf O Hf O Hf Hf O O O O O Hf Hf O O Hf O O O O Nd O O O O O Nd Nd O O Dy Dy O O Nd O O Nd Nd", "tags": "01101001111001001110010101100011110000111111101110000111000000000011100122111121112121122122212112121221121221212121121212212222112211112122211211111111111111111111", "positions_angstrom": [[1.5, 6.109, 8.426], [9.949, 1.99, 18.622], [9.477, 1.653, 12.083], [9.453, 1.032, 5.099], [9.834, 4.618, 13.197], [4.208, 8.184, 6.104], [9.647, 2.476, 5.894], [9.366, 6.115, 13.479], [0.773, 7.226, 11.4], [3.883, 9.642, 10.641], [8.139, 4.615, 9.272], [3.072, 6.487, 8.292], [7.533, 4.379, 7.795], [7.768, 6.384, 13.384], [8.498, 3.562, 5.48], [2.8, 2.696, 7.418], [2.319, 1.497, 9.755], [1.601, 5.861, 11.505], [4.044, 8.809, 13.182], [9.347, 2.106, 7.457], [7.524, 4.675, 6.209], [2.891, 1.504, 13.116], [7.769, 8.031, 7.538], [2.137, 2.626, 12.198], [6.704, 9.218, 7.567], [10.497, 6.531, 8.686], [9.613, 5.244, 9.0], [3.265, 4.152, 5.334], [8.193, 6.123, 5.824], [9.105, 8.671, 5.298], [1.884, 2.82, 10.578], [4.518, 1.347, 13.03], [9.261, 0.752, 9.63], [6.006, 1.395, 12.193], [9.963, 10.041, 5.61], [0.976, 9.902, 5.091], [5.645, 8.907, 6.382], [2.952, 1.328, 8.282], [6.581, 2.832, 12.408], [0.322, 2.971, 10.294], [3.106, 5.457, 10.964], [3.086, 9.306, 12.018], [9.439, 2.15, 10.542], [7.377, 2.757, 15.991], [2.683, 5.604, 15.211], [2.338, 2.895, 5.861], [8.301, 3.179, 10.048], [3.572, 6.554, 9.836], [4.19, 5.298, 12.096], [3.351, 7.867, 7.457], [0.69, 3.065, 5.729], [9.98, 10.101, 7.232], [4.397, 5.188, 5.972], [5.028, 10.352, 9.745], [5.953, 9.223, 9.031], [2.811, 4.054, 10.159], [5.934, 4.643, 5.769], [2.359, 10.478, 5.706], [3.961, 5.355, 7.54], [3.424, 9.337, 5.284], [2.252, 0.192, 7.338], [2.692, 1.472, 5.111], [4.458, 0.77, 8.546], [8.807, 7.499, 6.431], [10.143, 7.243, 7.294], [4.354, 6.725, 5.357], [10.488, 7.499, 10.002], [7.22, 5.544, 10.168], [6.904, 10.692, 12.811], [9.003, 0.622, 8.014], [7.481, 0.161, 7.584], [1.769, 8.443, 11.648], [4.33, 6.0, 23.232], [5.48, 4.249, 23.657], [7.425, 9.331, 19.381], [0.451, 3.859, 18.275], [0.846, 6.081, 16.135], [8.888, 10.626, 15.962], [10.73, 4.259, 23.661], [10.179, 5.886, 17.829], [2.351, 9.737, 18.076], [6.94, 4.123, 20.019], [3.038, 4.257, 23.608], [10.277, 10.867, 14.375], [5.801, 6.0, 21.843], [1.672, 4.205, 19.966], [1.969, 7.88, 16.06], [5.8, 9.502, 21.841], [10.727, 11.258, 23.656], [5.82, 4.366, 18.334], [8.285, 11.256, 23.607], [8.327, 9.506, 21.649], [5.801, 2.504, 21.838], [5.378, 7.68, 15.57], [3.036, 11.254, 23.604], [8.033, 9.274, 14.791], [4.908, 5.206, 16.724], [3.08, 2.509, 21.649], [8.864, 2.197, 15.593], [3.078, 9.508, 21.644], [7.321, 2.916, 17.675], [5.478, 11.253, 23.654], [5.475, 7.751, 23.656], [9.441, 4.326, 19.608], [3.791, 6.868, 16.416], [1.666, 11.259, 22.131], [3.206, 2.418, 19.5], [8.329, 6.005, 21.652], [10.726, 7.755, 23.657], [5.532, 9.337, 18.646], [8.284, 7.759, 23.607], [4.73, 2.636, 17.822], [6.919, 4.253, 22.131], [8.316, 2.606, 19.554], [1.669, 4.259, 22.133], [9.16, 8.269, 19.03], [6.998, 7.521, 20.085], [8.33, 2.508, 21.65], [10.487, 10.047, 16.888], [8.288, 4.256, 23.608], [3.604, 9.253, 19.453], [4.328, 9.502, 23.23], [9.578, 9.506, 23.235], [8.632, 6.256, 19.376], [6.915, 7.752, 22.132], [9.582, 6.005, 23.236], [3.034, 7.758, 23.6], [4.334, 2.502, 23.232], [4.224, 4.461, 19.546], [2.831, 5.972, 19.512], [6.917, 11.254, 22.131], [0.55, 9.508, 21.845], [7.278, 11.316, 19.977], [1.953, 7.824, 20.037], [1.834, 11.399, 20.109], [9.698, 6.539, 15.033], [9.582, 2.508, 23.236], [5.53, 11.194, 17.635], [0.552, 2.511, 21.845], [3.079, 6.002, 21.647], [1.664, 7.756, 22.128], [2.185, 5.401, 17.69], [0.635, 3.976, 16.032], [0.55, 6.007, 21.843], [10.097, 7.307, 12.55], [5.626, 9.741, 14.534], [7.58, 10.31, 17.536], [6.439, 1.438, 15.755], [2.267, 0.107, 12.62], [2.332, 1.836, 14.606], [5.793, 0.944, 10.656], [0.335, 10.012, 19.108], [6.397, 4.993, 12.125], [7.06, 4.156, 15.31], [4.313, 11.241, 19.389], [10.451, 2.708, 14.086], [1.963, 10.053, 15.964], [3.939, 7.321, 18.46], [4.246, 10.505, 16.294], [7.27, 6.407, 15.754], [7.303, 5.84, 17.979], [2.053, 2.57, 17.886], [3.149, 3.558, 16.115], [9.097, 9.922, 12.75]]}, "notes_on_the_results": {"known_limit": "Where our DFT code holds a lanthanide's 4f shell in the core, it uses pslibrary's PAW files with an added f projector. That projector was set by agreement with VASP, so a repeat in VASP isn't wholly independent. "}, "run_times": ["melt and quench of 2 cells with the learned potential PET-MAD, 64 runs (164 atoms): 2,217 to 6,336 s each on 4 vCPUs (AMD EPYC, Intel Xeon).", "r²SCAN relaxation in our DFT code, 128 runs (164 atoms): 153 to 1,060 s each on 16 vCPUs (AMD EPYC, Intel Xeon).", "HSE06 single point in our DFT code, 4 runs (164 atoms): 430 to 1,171 s each on 16 vCPUs (AMD EPYC, Intel Xeon)."]}